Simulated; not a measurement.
{"formula": "SrAu9Zn2", "space_group": "I4_1/amd", "property": "relaxed structure and formation energy", "method": {"name": "r²SCAN", "program": "dft", "known_error": "On alloys and other crystals with few anions or none in our tests, it missed measured formation enthalpies by 0.05 eV per atom and volumes by 1.5% on average. Its competing phases and elements may have used any of our builds. Put on one zero, their energies agreed within 0.13 meV per atom in nine of ten, but about one magnetic run in fifty ended in another state."}, "notes": ["A learned potential took the relaxation's first steps, and DFT finished it. No distortion of lower symmetry was looked for, except any that an order of spins or orbitals brings, so the crystal may be unstable against one.", "The values with spin–orbit coupling rest on a further run, with no atom moved. All the others leave it out.", "The hull is built from a list of measured and predicted phases of these elements, in the same method. Most of those were relaxed by a learned potential and then loosely by DFT, which in a few left the potential's cell as it was.", "In our tests the cohesive energies of 22 transition metals missed by 0.4 eV per atom on average, and a compound carries its elements' errors in proportion.", "The states at the Fermi level are averaged over about 0.1 eV.", "A label such as Au1 counts that element's sites, in the structure's order.", "The formation energy is relative to fcc Sr (ferromagnetic in r²SCAN, unlike the real metal; the moments lower that metal by about 8 meV per Sr atom), fcc Au and hcp Zn.", "Our list of phases has no other structure of this formula, so none was compared."], "values": {"formation_energy_eV_per_atom": -0.315, "energy_above_hull_meV_per_atom": 15, "cohesive_energy_eV_per_atom": 3.28, "band_gap_eV": 0.0, "states_at_fermi_level_per_eV_per_atom": 0.31, "unenhanced_sommerfeld_coefficient_mJ_per_K2_per_mol_of_atoms": 0.73, "density_g_per_cm3": 14.58, "volume_Å3_per_atom": 18.9, "magnetic_order": "none", "formation_energy_with_spin_orbit_eV_per_atom": -0.32, "band_gap_with_spin_orbit_eV": 0.0, "states_at_fermi_level_with_spin_orbit_per_eV_per_atom": 0.32, "dimensions_of_bonding": 3, "is_polar": false, "nearest_neighbours_Å": {"Au–Au": 2.71, "Au–Zn": 2.72, "Sr–Au": 3.44}, "neighbours": {"Sr": "18 Au (8 at 3.44, 2 at 3.61 and 8 at 3.64 Å) and 4 Zn at 3.90 Å", "Au1": "4 Zn at 2.94 Å, 8 Au at 2.98 Å and 2 Sr at 3.61 Å", "Au2": "8 Au at 2.71 to 3.06 Å, 2 Zn at 2.72 and 2.73 Å and 2 Sr at 3.44 and 3.64 Å", "Zn": "10 Au (4 at 2.72, 4 at 2.73 and 2 at 2.94 Å) and 2 Sr at 3.90 Å"}, "lowest_mixture_of_other_formulas": [{"formula": "SrAu5", "space_group": "P6/mmm", "share_of_atoms": 0.5, "formation_energy_eV_per_atom": -0.482, "structure_is_from": "the Materials Project"}, {"formula": "Au5Zn3", "space_group": "Ibam", "share_of_atoms": 0.333, "formation_energy_eV_per_atom": -0.192, "structure_is_from": "the Materials Project"}, {"formula": "Au3Zn", "space_group": "Cmce", "share_of_atoms": 0.167, "formation_energy_eV_per_atom": -0.149, "structure_is_from": "the Materials Project"}], "energy_above_that_mixture_meV_per_atom": 15}, "structure": {"origin_choice": 2, "cell": {"a": 11.211, "c": 7.219}, "sites": [["Sr", "4a", 0, 0.75, 0.125], ["Au", "4b", 0, 0.25, 0.375], ["Au", "32i", 0.1207, 0.0488, 0.1824], ["Zn", "8d", 0, 0, 0.5]], "relaxed_in": "r²SCAN", "before_relaxation": {"source": "a calculated one from the Alexandria database", "space_group": "I4_1/amd", "origin_choice": 2, "cell": {"a": 11.353, "c": 7.279}, "sites": [["Sr", "4a", 0, 0.75, 0.125], ["Au", "4b", 0, 0.25, 0.375], ["Au", "32i", 0.1207, 0.0484, 0.1822], ["Zn", "8d", 0, 0, 0.5]]}}, "notes_on_the_results": {"notes": ["The relaxed crystal is itself among the listed phases, one from Alexandria.", "No lower state came from starting with parallel spins."]}, "run_times": {"relaxation_and_ground_state": ["The learned potential PET-MAD, first guess at the structure, which DFT may not use (24 atoms): 15 s on 4 vCPUs (AMD EPYC).", "r²SCAN single point, 2 runs (24 atoms): 27 s (96 k-points, light settings) and 38 s (24 k-points, spin-polarised) on 4 vCPUs (Intel Xeon).", "r²SCAN single point, 3 runs (24 atoms): from 18 s (96 k-points, spin-polarised, light settings) to 31 s (256 k-points) on 16 vCPUs (Intel Xeon), summing to 70 s.", "r²SCAN relaxation (24 atoms, 96 k-points, 6 steps): 26 s on 16 vCPUs (Intel Xeon).", "r²SCAN single point with band energies (24 atoms, 96 k-points, bands at 72 k-points): 88 s on 16 vCPUs (Intel Xeon).", "r²SCAN single point with density of states (24 atoms, 45 k-points, 360-point k-mesh for the density of states): 25 s on 16 vCPUs (Intel Xeon).", "r²SCAN+SOC single point with density of states (24 atoms, 45 k-points, 360-point k-mesh for the density of states): 72 s on 16 vCPUs (AMD EPYC).", "Together these used 80 vCPU-minutes."]}}